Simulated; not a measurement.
{"formula": "Sr3Ga3Ge2NbO14", "space_group": "P321", "property": "band gap", "method": {"name": "HSE06, without phonons or spin–orbit coupling, but for the values that name the coupling", "program": "dft", "known_error": "In our tests on 35 oxides of early transition metals to which it gave over 4 eV, HSE06's gap was always wider than the measured one, mostly an edge of absorption, by 1.0 eV on average."}, "notes": ["HSE06's band edges were sought on its k-mesh, at points where the ground state's bands lie at or near their edges, and where its own levels pointed to a narrower gap. So a place that symmetry doesn't fix is usually taken from those bands, and is only rough.", "Coordinates of k are in the reciprocal axes of the conventional cell."], "values": {"band_gap_eV": 5.15, "gap_type": "indirect", "valence_top_at": "near k = (0, 0, 0.38)", "conduction_bottom_at": "Γ", "least_direct_gap_eV": 5.23, "least_direct_gap_at": "Γ", "band_gap_with_spin_orbit_eV": 5.15}, "structure": {"cell": {"a": 8.39, "c": 5.12}, "sites": [["Sr", "3e", 0.4246, 0, 0], ["Ga", "3f", 0.7519, 0, 0.5], ["Ge", "2d", "1/3", "2/3", 0.4686], ["Nb", "1a", 0, 0, 0], ["O", "2d", "1/3", "2/3", 0.8034], ["O", "6g", 0.0897, 0.2183, 0.7666], ["O", "6g", 0.1586, 0.695, 0.3201]], "relaxed_in": "r²SCAN", "starting_structure": "a calculated one from the Materials Cloud three-dimensional crystals database, as copied in the data set Massive Atomic Diversity"}, "ground_state": {"method": "r²SCAN", "program": "dft", "energy_above_hull_meV_per_atom": 0, "band_gap_eV": 4.05, "magnetic_order": "none"}, "notes_on_the_results": {"notes": ["Spin–orbit coupling doesn't change the gap in r²SCAN on this structure, and so is taken not to change HSE06's."]}, "run_times": {"this_property": ["HSE06 single point with band energies (23 atoms, 36 k-points, bands at 5 k-points): 90 s on 16 vCPUs (AMD EPYC).", "r²SCAN+SOC single point with band energies (23 atoms, 36 k-points, with a search for the band edges): 7.6 min on 16 vCPUs (AMD EPYC).", "Together these used 2.4 vCPU-hours.", "Of these, the runs added for a study of the band edges with spin–orbit coupling used 2.0 vCPU-hours."]}}